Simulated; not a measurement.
{"series": "CH3CH(CH3)NCHCHNC(CH2)CH3*, on the clean faces of conductors", "what_changes": "the face", "about": "These values are gathered from the members' own records, and the series may have further members that aren't given here. A pair of members is compared in the methods that have both. The methods disagree on it if two put it in opposite orders, each by more than any stated margin, and it's otherwise too close to tell if one is within that margin. Signs are counted likewise. A percentage is null where the mean size is within the margin. Agreement between methods doesn't show that they're right.", "quantities": [{"quantity": "the energy of CH3CH(CH3)NCHCHNC(CH2)CH3(g) → CH3CH(CH3)NCHCHNC(CH2)CH3*, in eV", "methods_and_checks": ["Plane-wave PAW DFT. rev-vdW-DF2 made the structures and vibrations, from starts that learned potentials proposed, and r²SCAN+rVV10, optB88-vdW and RPBE are single points on those structures. optB88-vdW is close kin to rev-vdW-DF2, so their agreement shows little, and RPBE has no dispersion, so it binds large fragments too weakly. A star marks what is adsorbed. Each fragment is alone in its cell on a clean face, where a film that grows is crowded and rough. Energies are electronic, with no zero-point energy unless they say so. Against 9 binding energies of H, O and small molecules on Ru, Rh and Ir, derived from measurements, the mean absolute error was 0.33 eV (29% of the mean size) in rev-vdW-DF2, 0.49 (43%) in r²SCAN+rVV10, 0.33 (29%) in optB88-vdW and 0.29 (25%) in RPBE. In rev-vdW-DF2, all of them were too strong. RPBE's error is mostly that of NH₃ and two alkanes, which it binds too weakly or not at all. In rev-vdW-DF2, 7 differences between them of over 0.2 eV (0.61 on average) were 25% off, and 100% had the right sign. So rev-vdW-DF2 missed our pass mark (0.2 eV and 25%, with differences under 50% off and 85% right in sign). Trends between faces are barely tested. No measured case had a halogen, a precursor or a large ligand, or was on Mo or a compound."], "members": [{"member": "CoAl(110)", "rev-vdW-DF2": -3.95, "r²SCAN+rVV10": -4.45, "optB88-vdW": -3.77, "RPBE": -1.39}, {"member": "NiAl(100)", "rev-vdW-DF2": -5.02, "r²SCAN+rVV10": -5.39, "optB88-vdW": -5.17, "RPBE": -2.8}, {"member": "NiAl(110)", "rev-vdW-DF2": -2.53, "r²SCAN+rVV10": -3.03, "optB88-vdW": -2.44, "RPBE": -0.03}, {"member": "NiSi(010)", "rev-vdW-DF2": -4.18, "r²SCAN+rVV10": -4.74, "optB88-vdW": -4.16, "RPBE": -2.1}, {"member": "NiSi(111)", "rev-vdW-DF2": -4.24, "r²SCAN+rVV10": -4.77, "optB88-vdW": -4.27, "RPBE": -2.12}, {"member": "δ-Ni₂Si(100)", "rev-vdW-DF2": -3.07, "r²SCAN+rVV10": -3.56, "optB88-vdW": -2.98, "RPBE": -0.61}], "agreement": {"margin": 0.05, "all methods but RPBE": {"on_each_member's_sign": {"agree": 6, "disagree": 0}, "on_each_pair's_order": {"agree": 14, "disagree": 0, "too_close_to_tell": 1}}, "all methods": {"on_each_member's_sign": {"agree": 5, "disagree": 0, "too_close_to_tell": 1}, "on_each_pair's_order": {"agree": 14, "disagree": 0, "too_close_to_tell": 1}}, "r²SCAN+rVV10 against rev-vdW-DF2": {"on_each_member's_sign": {"agree": 6, "disagree": 0}, "on_each_pair's_order": {"agree": 14, "disagree": 0, "too_close_to_tell": 1}, "mean_difference": -0.492, "mean_absolute_difference_as_percent_of_the_mean_size": 12.8, "mean_absolute_difference_in_changes_between_members_as_percent_of_their_mean_size": 6.6}, "optB88-vdW against rev-vdW-DF2": {"on_each_member's_sign": {"agree": 6, "disagree": 0}, "on_each_pair's_order": {"agree": 15, "disagree": 0}, "mean_difference": 0.0333, "mean_absolute_difference_as_percent_of_the_mean_size": 2.4, "mean_absolute_difference_in_changes_between_members_as_percent_of_their_mean_size": 12.8}, "RPBE against rev-vdW-DF2": {"on_each_member's_sign": {"agree": 5, "disagree": 0, "too_close_to_tell": 1}, "on_each_pair's_order": {"agree": 14, "disagree": 0, "too_close_to_tell": 1}, "mean_difference": 2.32, "mean_absolute_difference_as_percent_of_the_mean_size": 60.6, "mean_absolute_difference_in_changes_between_members_as_percent_of_their_mean_size": 23.3}}}]}